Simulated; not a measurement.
{"material": "amorphous Al₀.₈Si₀.₂O₁.₆ on SiGe", "family": "amorphous insulators on silicon, germanium and other cubic channels", "design": {"channel": "SiGe", "host": "Al", "guest": "Si", "share": 0.2, "nitrogen": 0}, "what": "one periodic stack of amorphous Al₀.₈Si₀.₂O₁.₆ and SiGe(001), with two interfaces", "formula": "Al44Ge44O104Si55", "method": "A stack is periodic, with two abrupt interfaces on SiGe(001), and has no native oxide, interlayer, hydrogen or fixed charge. The insulator has just enough extra anions to take the electrons of the faces' cut bonds. The channel is an unstrained, ordered cell of eight atoms, and not a random alloy. The insulator was melted and quenched between the faces by the learned potential PET-MAD, with every mass set to 25 u, under restraints that keep the channel whole, its back bonds free of anions, the anions apart and the film unpolarised. Then r²SCAN relaxed it for up to about eight steps at one k-point, with the channel's inner planes held, and lined up the two sides by the potentials at their atoms. The insulator's edges are medians over 6 cells of the glass alone, which PET-MAD quenched and r²SCAN relaxed. They are from PBE0 with 1/ε∞ of exact exchange, in one snapshot of PET-MAD's zero-point and 300 K vibrations. The channel's edges are HSE06's at r²SCAN's lattice, with the valence edge raised as spin–orbit coupling raises r²SCAN's. The code is our DFT code, but for the channel's lattice and spin–orbit shift and the glass's ε∞, which are VASP's.", "check_against_measurements": {"summary": "This method failed its check, against internal photoemission from one group on 12 channels and photoemission from seven groups on silicon. Between channels, a change in the insulator's conduction edge over the channel's valence edge was 0.68 eV off (root mean square), where 0.5 was allowed and predicting no change gives 0.70. A change of insulator was 0.69 eV off for electrons, against 0.64, and 0.87 for holes, against 0.92. Without silica, both were about twice as far off as predicting no change. Against internal photoemission, the conduction edges of insulators other than silica lay 0.5 eV too low on silicon, on average, and 0.5 eV too high on germanium. Barriers for holes were 0.7 eV too high on average, and Al₂O₃'s and HfO₂'s on silicon 0.9 to 2.3 eV too high. Nine of the alloy channels weren't compared, SiGe among them. The channel's gap, which the barrier for electrons subtracts, is unchecked, as are the density, the permittivity and the bonds.", "properties": {}}, "caveats": ["The potential feels no long-range field, and it sets where the ions near the interface end up, and so the interface's dipole. Melting eight pairs again in r²SCAN moved their mean barriers by up to 0.7 eV, and the standard errors leave that out.", "A stack has a gap if r²SCAN gives it over 0.3 eV at its one k-point. The others are averaged in, and the mean is unsound if they are the majority.", "By our own rule, a cell is partly crystallised if its cations' strongest Bragg peak is over half a perfect crystal's. Glassy ones have 0.15 to 0.4 of it, and some lie between.", "The hybrid's gaps of these glasses can miss those of real films by about 2 eV either way. Silica's is 9.9 eV against a measured 8.9 (Afanas'ev and Stesmans, 2000)."], "this_stack": {"electron_barrier_ev": 2.581, "hole_barrier_ev": 4.071, "r2scan_gap_at_one_k_point_ev": 0.126}, "mean_of_all_stacks": {"electron_barrier_ev": 2.455, "hole_barrier_ev": 4.197, "percent_with_a_gap": 60.0}, "partly_crystallised": false, "strongest_bragg_peak_of_the_cations": 0.158, "mean_atom_of_the_channel_faces": {"bonds_to_insulator_anions": 2.0, "bonds_to_insulator_cations": 0.0, "bonds_along_the_face": 0.0, "share_with_under_four_bonds": 0.125}, "largest_force_left_ev_angstrom": 0.498, "quench_ps": 13.8, "structure_from_learned_potential": {"lattice_angstrom": [[11.106, 0.0, 0.0], [0.0, 11.106, 0.0], [0.0, 0.0, 32.235]], "sites_fractional": [["Si", 0.0351, 0.0301, 0.4368], ["Ge", 0.2546, 0.2335, 0.4288], ["Si", 0.0745, 0.5086, 0.4535], ["Ge", 0.2461, 0.7435, 0.4301], ["Si", 0.5237, 0.0026, 0.4364], ["Ge", 0.7171, 0.2233, 0.4248], ["Si", 0.508, 0.5008, 0.4245], ["Ge", 0.7712, 0.769, 0.4371], ["Si", 0.1193, 0.3817, 0.392], ["Ge", 0.3908, 0.1099, 0.3885], ["Si", 0.1185, 0.8793, 0.3903], ["Ge", 0.3809, 0.6265, 0.3847], ["Si", 0.6159, 0.3693, 0.3819], ["Ge", 0.8845, 0.1202, 0.3908], ["Si", 0.6217, 0.8672, 0.3905], ["Ge", 0.8996, 0.6142, 0.3951], ["Si", 0.0033, 0.2521, 0.3467], ["Ge", 0.2466, 0.9994, 0.346], ["Si", 0.0002, 0.7498, 0.3466], ["Ge", 0.2445, 0.4982, 0.3453], ["Si", 0.4973, 0.2428, 0.3426], ["Ge", 0.749, 0.9963, 0.347], ["Si", 0.5047, 0.7522, 0.3441], ["Ge", 0.7526, 0.5061, 0.3469], ["Si", 0.1223, 0.125, 0.3015], ["Ge", 0.3778, 0.375, 0.3015], ["Si", 0.1223, 0.625, 0.3015], ["Ge", 0.3778, 0.875, 0.3015], ["Si", 0.6223, 0.125, 0.3015], ["Ge", 0.8778, 0.375, 0.3015], ["Si", 0.6223, 0.625, 0.3015], ["Ge", 0.8778, 0.875, 0.3015], ["Si", 0.0027, 0.0, 0.2584], ["Ge", 0.2472, 0.25, 0.2584], ["Si", 0.0027, 0.5, 0.2584], ["Ge", 0.2472, 0.75, 0.2584], ["Si", 0.5027, 0.0, 0.2584], ["Ge", 0.7472, 0.25, 0.2584], ["Si", 0.5027, 0.5, 0.2584], ["Ge", 0.7472, 0.75, 0.2584], ["Si", 0.1223, 0.375, 0.2153], ["Ge", 0.3778, 0.125, 0.2153], ["Si", 0.1223, 0.875, 0.2153], ["Ge", 0.3778, 0.625, 0.2153], ["Si", 0.6223, 0.375, 0.2153], ["Ge", 0.8778, 0.125, 0.2153], ["Si", 0.6223, 0.875, 0.2153], ["Ge", 0.8778, 0.625, 0.2153], ["Si", 0.0027, 0.25, 0.1723], ["Ge", 0.2472, 0.0, 0.1723], ["Si", 0.0027, 0.75, 0.1723], ["Ge", 0.2472, 0.5, 0.1723], ["Si", 0.5027, 0.25, 0.1723], ["Ge", 0.7472, 0.0, 0.1723], ["Si", 0.5027, 0.75, 0.1723], ["Ge", 0.7472, 0.5, 0.1723], ["Si", 0.1223, 0.125, 0.1292], ["Ge", 0.3778, 0.375, 0.1292], ["Si", 0.1223, 0.625, 0.1292], ["Ge", 0.3778, 0.875, 0.1292], ["Si", 0.6223, 0.125, 0.1292], ["Ge", 0.8778, 0.375, 0.1292], ["Si", 0.6223, 0.625, 0.1292], ["Ge", 0.8778, 0.875, 0.1292], ["Si", 0.0014, 0.0027, 0.0863], ["Ge", 0.2525, 0.2456, 0.0863], ["Si", 0.0103, 0.4944, 0.085], ["Ge", 0.249, 0.7473, 0.0847], ["Si", 0.506, 0.0008, 0.0851], ["Ge", 0.7503, 0.2449, 0.0843], ["Si", 0.4979, 0.5063, 0.0881], ["Ge", 0.7569, 0.7404, 0.0878], ["Si", 0.1383, 0.3735, 0.0421], ["Ge", 0.3889, 0.1335, 0.0415], ["Si", 0.1174, 0.8731, 0.0447], ["Ge", 0.387, 0.6311, 0.0404], ["Si", 0.6134, 0.377, 0.0486], ["Ge", 0.8897, 0.1278, 0.0388], ["Si", 0.6371, 0.8724, 0.0475], ["Ge", 0.8946, 0.6278, 0.0425], ["Si", 0.0425, 0.2313, 0.9972], ["Ge", 0.2413, 0.0126, 0.0049], ["Si", 0.0103, 0.807, 0.9854], ["Ge", 0.2702, 0.4942, 0.9958], ["Si", 0.49, 0.2836, 0.9984], ["Ge", 0.7747, 0.9725, 0.0005], ["Si", 0.5439, 0.7393, 0.0021], ["Ge", 0.7422, 0.5007, 0.0084], ["Al", 0.4306, 0.4284, 0.9143], ["O", 0.8823, 0.4292, 0.8977], ["O", 0.2969, 0.6721, 0.8331], ["O", 0.9804, 0.6121, 0.7084], ["Al", 0.927, 0.749, 0.6826], ["O", 0.322, 0.2496, 0.4824], ["O", 0.7876, 0.9607, 0.6132], ["O", 0.7204, 0.7288, 0.5779], ["Al", 0.3131, 0.4112, 0.4948], ["Si", 0.417, 0.6066, 0.5473], ["O", 0.8202, 0.5813, 0.8272], ["O", 0.3878, 0.5061, 0.868], ["O", 0.8114, 0.91, 0.4593], ["O", 0.4531, 0.8448, 0.714], ["O", 0.495, 0.0541, 0.9056], ["Al", 0.9189, 0.0231, 0.7083], ["Al", 0.4116, 0.2009, 0.7069], ["Al", 0.4462, 0.9138, 0.9297], ["Al", 0.2434, 0.3162, 0.6655], ["Al", 0.0599, 0.2872, 0.5604], ["O", 0.0086, 0.0103, 0.4885], ["Al", 0.3148, 0.7975, 0.8009], ["Al", 0.5929, 0.5434, 0.7465], ["O", 0.762, 0.2855, 0.471], ["O", 0.1427, 0.1299, 0.986], ["O", 0.6599, 0.3299, 0.6848], ["Al", 0.7814, 0.2451, 0.5214], ["O", 0.0316, 0.6636, 0.9733], ["Al", 0.3991, 0.882, 0.5217], ["O", 0.9729, 0.0746, 0.6594], ["O", 0.3778, 0.6323, 0.6934], ["Al", 0.7085, 0.8231, 0.6221], ["O", 0.3926, 0.7217, 0.5166], ["O", 0.342, 0.361, 0.7089], ["O", 0.8052, 0.7184, 0.6491], ["Si", 0.9531, 0.2243, 0.6482], ["Al", 0.1054, 0.5261, 0.6052], ["O", 0.8894, 0.8467, 0.5374], ["Si", 0.1793, 0.0275, 0.8422], ["Al", 0.8265, 0.6044, 0.6096], ["O", 0.1577, 0.1847, 0.5377], ["O", 0.7263, 0.6382, 0.9073], ["O", 0.5268, 0.3797, 0.6108], ["Al", 0.6381, 0.4193, 0.5701], ["O", 0.8973, 0.6144, 0.5575], ["Al", 0.6319, 0.1198, 0.9283], ["O", 0.9898, 0.2897, 0.9547], ["O", 0.0632, 0.0382, 0.7377], ["O", 0.262, 0.7436, 0.7536], ["O", 0.5532, 0.5397, 0.5382], ["O", 0.2698, 0.9916, 0.5214], ["O", 0.1901, 0.9798, 0.8877], ["O", 0.0708, 0.4474, 0.5604], ["O", 0.8886, 0.8746, 0.709], ["O", 0.1417, 0.2143, 0.6865], ["Al", 0.4182, 0.1642, 0.8721], ["Al", 0.6187, 0.4391, 0.6522], ["Al", 0.3294, 0.5106, 0.7263], ["O", 0.6173, 0.1105, 0.4465], ["O", 0.4654, 0.8314, 0.7984], ["O", 0.9611, 0.5429, 0.6304], ["Si", 0.5407, 0.8385, 0.7565], ["O", 0.7436, 0.3609, 0.8339], ["Al", 0.0733, 0.9319, 0.7817], ["O", 0.1588, 0.4491, 0.6527], ["Al", 0.9226, 0.4671, 0.5296], ["O", 0.7104, 0.1451, 0.8016], ["O", 0.6005, 0.1294, 0.6279], ["O", 0.4721, 0.9436, 0.4778], ["Al", 0.4774, 0.2245, 0.6097], ["O", 0.5916, 0.4335, 0.9138], ["O", 0.421, 0.6533, 0.5945], ["O", 0.1557, 0.738, 0.6894], ["O", 0.5885, 0.5505, 0.6898], ["O", 0.2048, 0.6939, 0.9165], ["Al", 0.214, 0.863, 0.9212], ["O", 0.9419, 0.3325, 0.6821], ["O", 0.5327, 0.8209, 0.9609], ["Al", 0.311, 0.7773, 0.7025], ["O", 0.529, 0.2294, 0.8426], ["Al", 0.5302, 0.6998, 0.6889], ["O", 0.1744, 0.5212, 0.748], ["O", 0.8703, 0.8454, 0.9895], ["O", 0.5701, 0.2175, 0.9643], ["O", 0.4572, 0.903, 0.5712], ["O", 0.0384, 0.999, 0.5752], ["O", 0.2973, 0.8332, 0.6442], ["O", 0.2744, 0.1473, 0.8433], ["Al", 0.3399, 0.5231, 0.817], ["O", 0.7184, 0.0142, 0.9521], ["O", 0.2216, 0.4116, 0.8196], ["O", 0.6775, 0.2614, 0.5626], ["O", 0.7151, 0.4709, 0.7647], ["O", 0.5563, 0.1478, 0.718], ["O", 0.7168, 0.4942, 0.6125], ["O", 0.9496, 0.4226, 0.7882], ["Si", 0.8158, 0.7269, 0.5395], ["Al", 0.9531, 0.9653, 0.6169], ["Al", 0.6846, 0.1827, 0.6747], ["O", 0.7443, 0.6953, 0.4963], ["Si", 0.1614, 0.1569, 0.7319], ["O", 0.7839, 0.1077, 0.714], ["O", 0.7911, 0.0854, 0.5368], ["O", 0.1272, 0.2528, 0.7668], ["Al", 0.6001, 0.5911, 0.9305], ["O", 0.0237, 0.8321, 0.6388], ["O", 0.1662, 0.4282, 0.4797], ["Si", 0.1605, 0.7706, 0.6394], ["O", 0.9511, 0.5143, 0.4792], ["O", 0.3703, 0.2198, 0.6518], ["Al", 0.1021, 0.4002, 0.7801], ["O", 0.6203, 0.5667, 0.4474], ["O", 0.1659, 0.6691, 0.6052], ["O", 0.7532, 0.4562, 0.5282], ["O", 0.0823, 0.8798, 0.9511], ["O", 0.0471, 0.0375, 0.8224], ["Al", 0.848, 0.5975, 0.8786], ["O", 0.5643, 0.7919, 0.6442], ["O", 0.2285, 0.9297, 0.8066], ["O", 0.3123, 0.9413, 0.9603], ["O", 0.3016, 0.1162, 0.7336], ["O", 0.4016, 0.3837, 0.974], ["O", 0.0815, 0.2925, 0.8794], ["Al", 0.6634, 0.5546, 0.4984], ["O", 0.4217, 0.4467, 0.459], ["Al", 0.108, 0.6774, 0.7415], ["O", 0.0468, 0.2539, 0.6122], ["O", 0.9234, 0.3019, 0.5347], ["O", 0.4118, 0.1925, 0.5632], ["O", 0.9802, 0.6668, 0.8922], ["O", 0.1476, 0.1202, 0.4433], ["Al", 0.4314, 0.8027, 0.6099], ["O", 0.5974, 0.7052, 0.7427], ["Al", 0.0027, 0.4758, 0.6778], ["O", 0.3701, 0.8217, 0.8953], ["Al", 0.6677, 0.0882, 0.753], ["Al", 0.1157, 0.0302, 0.5314], ["O", 0.0998, 0.4835, 0.9253], ["O", 0.628, 0.6188, 0.9863], ["O", 0.4409, 0.5986, 0.9308], ["Al", 0.7376, 0.3696, 0.9149], ["O", 0.3287, 0.4929, 0.5402], ["O", 0.6413, 0.9373, 0.7584], ["Si", 0.0758, 0.6281, 0.9258], ["Si", 0.0123, 0.3707, 0.9131], ["Al", 0.8593, 0.9697, 0.5067], ["O", 0.125, 0.644, 0.4449], ["O", 0.7681, 0.4025, 0.9675], ["Si", 0.8128, 0.459, 0.8013], ["Al", 0.3131, 0.1518, 0.5264], ["O", 0.0389, 0.7853, 0.7723], ["O", 0.8134, 0.2018, 0.6313], ["Si", 0.6738, 0.2337, 0.8382], ["O", 0.349, 0.2934, 0.8961], ["Al", 0.727, 0.1216, 0.5915], ["Al", 0.2242, 0.2989, 0.8591], ["O", 0.4347, 0.5175, 0.77], ["O", 0.7103, 0.216, 0.8917], ["Al", 0.3475, 0.6618, 0.8885]]}, "structure_after_r2scan": {"lattice_angstrom": [[11.106, 0.0, 0.0], [0.0, 11.106, 0.0], [0.0, 0.0, 32.235]], "sites_fractional": [["Si", 0.031, 0.0304, 0.4335], ["Ge", 0.2474, 0.2335, 0.4268], ["Si", 0.0657, 0.4955, 0.4455], ["Ge", 0.2062, 0.7385, 0.4404], ["Si", 0.5185, 0.0034, 0.4332], ["Ge", 0.7122, 0.2241, 0.4225], ["Si", 0.5039, 0.5075, 0.4239], ["Ge", 0.7537, 0.7736, 0.4375], ["Si", 0.1181, 0.3713, 0.3883], ["Ge", 0.388, 0.1149, 0.387], ["Si", 0.1252, 0.8825, 0.3902], ["Ge", 0.3606, 0.6358, 0.3911], ["Si", 0.6138, 0.3743, 0.3821], ["Ge", 0.8781, 0.1206, 0.3899], ["Si", 0.6128, 0.8651, 0.3877], ["Ge", 0.8967, 0.652, 0.3933], ["Si", 0.9992, 0.2462, 0.3449], ["Ge", 0.2472, 0.0009, 0.3448], ["Si", 0.0103, 0.7639, 0.3441], ["Ge", 0.2467, 0.4992, 0.3459], ["Si", 0.499, 0.246, 0.3419], ["Ge", 0.7471, 0.9935, 0.3464], ["Si", 0.4937, 0.7418, 0.3448], ["Ge", 0.757, 0.5064, 0.3479], ["Si", 0.1223, 0.125, 0.3015], ["Ge", 0.3778, 0.375, 0.3015], ["Si", 0.1223, 0.625, 0.3015], ["Ge", 0.3778, 0.875, 0.3015], ["Si", 0.6223, 0.125, 0.3015], ["Ge", 0.8778, 0.375, 0.3015], ["Si", 0.6223, 0.625, 0.3015], ["Ge", 0.8778, 0.875, 0.3015], ["Si", 0.0027, 0.0, 0.2584], ["Ge", 0.2472, 0.25, 0.2584], ["Si", 0.0027, 0.5, 0.2584], ["Ge", 0.2472, 0.75, 0.2584], ["Si", 0.5027, 0.0, 0.2584], ["Ge", 0.7472, 0.25, 0.2584], ["Si", 0.5027, 0.5, 0.2584], ["Ge", 0.7472, 0.75, 0.2584], ["Si", 0.1223, 0.375, 0.2153], ["Ge", 0.3778, 0.125, 0.2153], ["Si", 0.1223, 0.875, 0.2153], ["Ge", 0.3778, 0.625, 0.2153], ["Si", 0.6223, 0.375, 0.2153], ["Ge", 0.8778, 0.125, 0.2153], ["Si", 0.6223, 0.875, 0.2153], ["Ge", 0.8778, 0.625, 0.2153], ["Si", 0.0027, 0.25, 0.1723], ["Ge", 0.2472, 0.0, 0.1723], ["Si", 0.0027, 0.75, 0.1723], ["Ge", 0.2472, 0.5, 0.1723], ["Si", 0.5027, 0.25, 0.1723], ["Ge", 0.7472, 0.0, 0.1723], ["Si", 0.5027, 0.75, 0.1723], ["Ge", 0.7472, 0.5, 0.1723], ["Si", 0.1223, 0.125, 0.1292], ["Ge", 0.3778, 0.375, 0.1292], ["Si", 0.1223, 0.625, 0.1292], ["Ge", 0.3778, 0.875, 0.1292], ["Si", 0.6223, 0.125, 0.1292], ["Ge", 0.8778, 0.375, 0.1292], ["Si", 0.6223, 0.625, 0.1292], ["Ge", 0.8778, 0.875, 0.1292], ["Si", 0.9987, 0.0046, 0.0855], ["Ge", 0.2504, 0.2469, 0.0858], ["Si", 0.0144, 0.4931, 0.0845], ["Ge", 0.2478, 0.7485, 0.0847], ["Si", 0.5034, 0.0023, 0.0851], ["Ge", 0.7498, 0.2456, 0.0842], ["Si", 0.4954, 0.5086, 0.0879], ["Ge", 0.7517, 0.7483, 0.0879], ["Si", 0.1377, 0.3738, 0.04], ["Ge", 0.3854, 0.1325, 0.04], ["Si", 0.1149, 0.8735, 0.0443], ["Ge", 0.3789, 0.6273, 0.0397], ["Si", 0.6073, 0.3739, 0.0492], ["Ge", 0.8847, 0.1287, 0.0367], ["Si", 0.63, 0.8737, 0.0461], ["Ge", 0.8782, 0.6163, 0.046], ["Si", 0.0376, 0.2322, 0.9957], ["Ge", 0.2339, 0.0147, 0.0041], ["Si", 0.005, 0.8076, 0.9853], ["Ge", 0.2634, 0.4957, 0.9923], ["Si", 0.4885, 0.2822, 0.9975], ["Ge", 0.7688, 0.9708, 0.9995], ["Si", 0.5344, 0.7377, 0.0022], ["Ge", 0.7292, 0.4999, 0.0084], ["Al", 0.4211, 0.4303, 0.9143], ["O", 0.8676, 0.4262, 0.8961], ["O", 0.2898, 0.6734, 0.8314], ["O", 0.9719, 0.6149, 0.7051], ["Al", 0.9179, 0.752, 0.6806], ["O", 0.3027, 0.2635, 0.4806], ["O", 0.7796, 0.9622, 0.611], ["O", 0.7159, 0.7321, 0.5755], ["Al", 0.3169, 0.4251, 0.4923], ["Si", 0.4125, 0.6124, 0.5469], ["O", 0.8098, 0.5806, 0.8262], ["O", 0.3791, 0.5069, 0.867], ["O", 0.7915, 0.9144, 0.4591], ["O", 0.4431, 0.8465, 0.711], ["O", 0.4848, 0.0547, 0.9056], ["Al", 0.9089, 0.0277, 0.7063], ["Al", 0.4018, 0.2052, 0.7051], ["Al", 0.4351, 0.913, 0.9295], ["Al", 0.234, 0.3191, 0.6637], ["Al", 0.0488, 0.2868, 0.5593], ["O", 0.9997, 0.0104, 0.4852], ["Al", 0.3051, 0.7992, 0.7993], ["Al", 0.5842, 0.5458, 0.744], ["O", 0.7618, 0.2804, 0.4689], ["O", 0.1379, 0.1313, 0.9832], ["O", 0.6468, 0.3325, 0.6817], ["Al", 0.7706, 0.2436, 0.5198], ["O", 0.0226, 0.6629, 0.9735], ["Al", 0.3918, 0.8866, 0.5192], ["O", 0.963, 0.0784, 0.6573], ["O", 0.3673, 0.634, 0.6915], ["Al", 0.7022, 0.824, 0.6204], ["O", 0.3934, 0.726, 0.5154], ["O", 0.3329, 0.3642, 0.7069], ["O", 0.7989, 0.7181, 0.6464], ["Si", 0.9419, 0.2276, 0.6464], ["Al", 0.0981, 0.5266, 0.6017], ["O", 0.8874, 0.8438, 0.5333], ["Si", 0.1691, 0.0295, 0.8405], ["Al", 0.8188, 0.6045, 0.607], ["O", 0.1448, 0.1864, 0.535], ["O", 0.7108, 0.6442, 0.9044], ["O", 0.517, 0.383, 0.6079], ["Al", 0.6291, 0.4211, 0.5673], ["O", 0.8879, 0.6107, 0.5536], ["Al", 0.6255, 0.1158, 0.9273], ["O", 0.9818, 0.2876, 0.9527], ["O", 0.0534, 0.0418, 0.7355], ["O", 0.2515, 0.7452, 0.7519], ["O", 0.5485, 0.5473, 0.5376], ["O", 0.262, 0.9972, 0.5184], ["O", 0.1765, 0.9768, 0.8852], ["O", 0.0651, 0.4463, 0.5566], ["O", 0.877, 0.8799, 0.7048], ["O", 0.1323, 0.2176, 0.6848], ["Al", 0.4077, 0.1658, 0.8724], ["Al", 0.6081, 0.4428, 0.6493], ["Al", 0.3198, 0.5133, 0.7249], ["O", 0.6118, 0.111, 0.4434], ["O", 0.4544, 0.8365, 0.7953], ["O", 0.9534, 0.5415, 0.6266], ["Si", 0.5308, 0.8411, 0.7538], ["O", 0.7326, 0.359, 0.8301], ["Al", 0.0636, 0.9349, 0.7796], ["O", 0.1502, 0.4511, 0.6497], ["Al", 0.9123, 0.4625, 0.5265], ["O", 0.6966, 0.1425, 0.8003], ["O", 0.5896, 0.132, 0.6257], ["O", 0.4632, 0.9452, 0.4744], ["Al", 0.4667, 0.2284, 0.6074], ["O", 0.583, 0.4346, 0.9131], ["O", 0.4137, 0.6593, 0.5939], ["O", 0.1469, 0.7402, 0.6868], ["O", 0.5795, 0.554, 0.6871], ["O", 0.1916, 0.6943, 0.9141], ["Al", 0.203, 0.8631, 0.9197], ["O", 0.9313, 0.3365, 0.6798], ["O", 0.52, 0.8193, 0.961], ["Al", 0.3007, 0.7788, 0.7009], ["O", 0.5175, 0.2293, 0.8417], ["Al", 0.5194, 0.7024, 0.6865], ["O", 0.164, 0.5233, 0.7457], ["O", 0.8636, 0.8408, 0.99], ["O", 0.5721, 0.2177, 0.9635], ["O", 0.4483, 0.909, 0.5689], ["O", 0.0254, 0.003, 0.5721], ["O", 0.2881, 0.8355, 0.6416], ["O", 0.264, 0.1489, 0.8428], ["Al", 0.3328, 0.5243, 0.816], ["O", 0.7133, 0.0094, 0.9502], ["O", 0.2136, 0.4134, 0.8178], ["O", 0.6659, 0.2624, 0.5602], ["O", 0.708, 0.476, 0.762], ["O", 0.5465, 0.1505, 0.7157], ["O", 0.7084, 0.4951, 0.6096], ["O", 0.94, 0.4254, 0.7859], ["Si", 0.81, 0.7271, 0.5369], ["Al", 0.9448, 0.9691, 0.6151], ["Al", 0.6724, 0.1851, 0.673], ["O", 0.7386, 0.6951, 0.4936], ["Si", 0.152, 0.1606, 0.7303], ["O", 0.7734, 0.1119, 0.7119], ["O", 0.7806, 0.0847, 0.5356], ["O", 0.1168, 0.2567, 0.7648], ["Al", 0.5901, 0.5929, 0.9296], ["O", 0.0157, 0.8352, 0.636], ["O", 0.1937, 0.4842, 0.4676], ["Si", 0.1518, 0.7722, 0.6368], ["O", 0.9518, 0.4856, 0.4751], ["O", 0.3607, 0.2235, 0.6496], ["Al", 0.0928, 0.4033, 0.7789], ["O", 0.6191, 0.5819, 0.4432], ["O", 0.1552, 0.6713, 0.6022], ["O", 0.7422, 0.4551, 0.5238], ["O", 0.0708, 0.8783, 0.9492], ["O", 0.0383, 0.0412, 0.8198], ["Al", 0.834, 0.5981, 0.8778], ["O", 0.5573, 0.7951, 0.642], ["O", 0.2185, 0.9315, 0.8046], ["O", 0.3002, 0.9427, 0.9585], ["O", 0.2922, 0.12, 0.7318], ["O", 0.4019, 0.381, 0.9724], ["O", 0.0694, 0.296, 0.8764], ["Al", 0.651, 0.5561, 0.4954], ["O", 0.4495, 0.4432, 0.4643], ["Al", 0.098, 0.6795, 0.7393], ["O", 0.0373, 0.2561, 0.6108], ["O", 0.9105, 0.3003, 0.5351], ["O", 0.4, 0.1998, 0.5605], ["O", 0.9652, 0.6676, 0.8923], ["O", 0.1419, 0.1214, 0.4419], ["Al", 0.4237, 0.8096, 0.6081], ["O", 0.5864, 0.7072, 0.7403], ["Al", 0.995, 0.4786, 0.6749], ["O", 0.3599, 0.8224, 0.8942], ["Al", 0.6569, 0.0903, 0.751], ["Al", 0.1064, 0.031, 0.5287], ["O", 0.0846, 0.4845, 0.9229], ["O", 0.6201, 0.6187, 0.9852], ["O", 0.4315, 0.6001, 0.9295], ["Al", 0.7259, 0.3663, 0.9159], ["O", 0.3241, 0.4983, 0.5396], ["O", 0.633, 0.9384, 0.7538], ["Si", 0.0629, 0.629, 0.9253], ["Si", 0.9994, 0.3704, 0.9113], ["Al", 0.8516, 0.9712, 0.5054], ["O", 0.0573, 0.6332, 0.4245], ["O", 0.7631, 0.4073, 0.9669], ["Si", 0.803, 0.46, 0.7995], ["Al", 0.3004, 0.159, 0.5241], ["O", 0.0272, 0.7897, 0.7685], ["O", 0.803, 0.2045, 0.6291], ["Si", 0.6627, 0.2333, 0.8369], ["O", 0.3385, 0.296, 0.8952], ["Al", 0.7166, 0.1234, 0.5899], ["Al", 0.2142, 0.302, 0.8582], ["O", 0.4258, 0.5197, 0.7683], ["O", 0.7002, 0.2155, 0.8902], ["Al", 0.3372, 0.6626, 0.8876]]}, "definitions": "The barrier for holes is the channel's valence edge less the insulator's, and that for electrons is the insulator's conduction edge less the channel's. By our own rule, the glass's valence edge passes over one filled level for every 20 anions, which in oxides usually puts it 0.2 to 0.7 eV under the highest, and with nitrogen can put it further. Its conduction edge passes over up to as many empty levels that are spread over fewer than ten atoms.", "run_times": ["r²SCAN and HSE06 on the channel's crystal in our DFT code (8 atoms): 40 s on 16 vCPUs (AMD EPYC).", "melt, quench and vibrations of the glass with PET-MAD, 6 runs (117 atoms): 1,820 to 1,961 s each on 4 vCPUs (AMD EPYC).", "r²SCAN relaxation of the glass in our DFT code, 6 runs (117 atoms): 81 to 266 s each on 16 vCPUs (AMD EPYC).", "levels of the glass in our DFT code, once with HSE06 and twice with dielectric-dependent PBE0, 6 runs (117 atoms): 115 to 319 s each on 16 vCPUs (AMD EPYC).", "melt and quench of the insulator on the channel with PET-MAD, 10 runs (247 atoms): 644 to 1,574 s each on 16 vCPUs (AMD EPYC, Intel Xeon).", "r²SCAN relaxation of the stack in our DFT code, 10 runs (247 atoms): 149 to 341 s each on 16 vCPUs (AMD EPYC, Intel Xeon)."]}